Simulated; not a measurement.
{"formula": "Ba4In2Te2Se5", "space_group": "P4/mbm", "property": "point defect", "of": {"defect": "Te vacancy"}, "method": {"name": "HSE06 supercell at one k-point, with the atoms held where r²SCAN+rVV10 left them after a search in PBEsol, and corrected for its size", "program": "VASP 6.6.1, with our DFT code for the band gap and the permittivities, and pydefect 0.10.1 for the correction", "known_error": "Seven anion vacancies' levels were 0.5 eV from measured ones on average."}, "notes": ["Charges from +2 to −2 were calculated, in a supercell of 52 atoms whose images lie 12.2 Å apart. There, at one mean-value k-point, away from Γ, VASP relaxed 14 defect structures with PBEsol, and then, with r²SCAN+rVV10, the best at each charge that the defect held. A relaxation stops, often at its first step in the second functional, once it is predicted to gain under 4 meV more in the first or 8 meV in the second, and that gain is counted. One that runs out of steps may have up to 50 meV left. The size correction (after Kumagai and Oba) uses a static permittivity of 13.3 to 14.2 by axis.", "Only the nearest neighbours are listed, so longer bonds may be left out.", "The remaining notes are on the crystal's structure and ground state.", "The gap in r²SCAN+rVV10 is typically 20 to 30% too narrow, by our tests.", "With spin–orbit coupling a gap in r²SCAN+rVV10 is usually too narrow, so it needn't be nearer the real one than the gap without."], "caution": "Some of these results are doubtful; see the notes after them.", "structure": {"cell": {"a": 8.605, "c": 11.338}, "sites": [["Ba", "4e", 0, 0, 0.2867], ["Ba", "4g", 0.155, 0.655, 0], ["In", "4f", 0, 0.5, 0.345], ["Te", "4h", 0.1815, 0.6815, 0.5], ["Se", "2a", 0, 0, 0], ["Se", "8k", 0.3408, 0.8408, 0.1977]], "relaxed_in": "r²SCAN+rVV10", "starting_structure": "a calculated one from the Materials Project"}, "values": {"host_band_gap_eV": 2.67, "stable_charges": [2, 0, -2], "further_charges_may_be_stable": true, "transition_levels": [{"charges": "+2/0", "above_valence_band_eV": 0.7, "below_conduction_band_eV": 1.96}, {"charges": "0/-2", "above_valence_band_eV": 2.07, "below_conduction_band_eV": 0.59}]}, "ground_state": {"method": "r²SCAN+rVV10", "program": "our DFT code", "energy_above_hull_meV_per_atom": 0, "magnetic_order": "none"}, "notes_on_the_results": {"notes": ["VASP then ran HSE06 on five of the defect's structures and on the perfect cell, with the atoms held. Those are the states that were stable in r²SCAN or might become so, and the hybrid hasn't tested any other charge. The valence-band top is the perfect cell's highest level, moved by r²SCAN's step from its k-point to the true top, and the gap of 2.7 eV is HSE06's by our DFT code. These values leave out spin–orbit coupling, which narrows the ground state's gap by 0.14 eV.", "As the Fermi level rises through the gap, the defect's charge goes from +2 to 0, then −2. (+2/0) lies 0.70 eV above the valence-band top and 1.96 eV below the conduction-band bottom. It takes more than one electron at once (negative U), and there the charge +1 lies 0.20 eV higher. (0/−2) lies 2.07 eV above the valence-band top and 0.59 eV below the conduction-band bottom. It takes more than one electron at once, but there the charge −1 lies 0.01 eV higher, so near that a negative U isn't shown.", "Counting from the valence-band top, the study from r²SCAN+rVV10's energies, in the same gap, has (+2/0) at 0.55 eV; (0/−1) at 1.95 eV; (−1/−2) at 2.05 eV.", "At a charge of +2, one In atom nearby moves 1.2 Å away from the site, and then has 3 Se at 2.50 to 3.03 Å and 1 Te at 2.69 Å, while one other In atom moves 1.1 Å away from the site. At a charge of 0, its 2 nearest In (at first 2.82 Å away) move about 0.25 Å inwards. At a charge of −2, its 2 nearest In (at first 2.82 Å away) move about 0.6 Å inwards.", "The study in r²SCAN has these doubts, which the hybrid hasn't tested. With the Fermi level at the valence-band top, Se on Te's site and a distant vacancy of Se together cost 1.7 eV less, so there this vacancy may turn into such a pair.", "HSE06 often makes so wide a gap too narrow, by a few tenths of an eV or, in the widest, by over 2 eV, so levels may lie further from one edge or both than is given, and one just inside the true gap may be missed.", "The remaining notes are on the crystal's structure and ground state.", "The ground state's band edges weren't searched for again with spin–orbit coupling, so its gap with that may be too wide."]}, "run_times": {"this_property": ["Our DFT code, r²SCAN single point, 2 runs (26 atoms): 15 s (18 k-points) and 37 s (54 k-points) on 4 vCPUs (Intel Xeon 6975P-C).", "Our DFT code, r²SCAN single point with band energies, 3 runs (26 atoms, 18 k-points): from 27 s (bands at 4 k-points) to 97 s (bands at 16 k-points) on 4 vCPUs, summing to 2.8 min.", "Our DFT code, r²SCAN single point with band energies (26 atoms, 18 k-points, bands at 25 k-points): 4 s on one H100 GPU.", "Our DFT code, HSE06 single point with band energies (26 atoms, 18 k-points, bands at 3 k-points): 3.9 min on 32 vCPUs (AMD EPYC).", "Our DFT code, r²SCAN single point with band energies (26 atoms, 32 k-points, bands at 4 k-points): 33 s on 4 vCPUs (Intel Xeon 6975P-C).", "Our DFT code, r²SCAN DFPT Γ-point phonons, permittivity and Born charges with their ground state (26 atoms, 36 k-points, further k-points of its own for the field's response): 2.1 min on 16 vCPUs (AMD EPYC).", "pydefect, finite-size charge corrections, 18 runs: 2 to 3 s each on 4 vCPUs, summing to 39 s.", "Its runs, timed or not, include those on the perfect crystal, and the semilocal search for the defect's structures."]}}